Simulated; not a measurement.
{"step": "Ru(EtCp)(dmpd)* → Ru(dmpd)* + (EtCp)*", "covered_by": "NH*, 12 in the cell, or 7.5 a nm²", "abbreviations": {"dmpd": "2,4-dimethylpentadienyl, C7H11", "EtCp": "ethylcyclopentadienyl, C7H9"}, "face": "Ru(0001)", "about": "Part of a network of reactions for the thermal atomic layer deposition of Ru on itself. The slab was cut from the crystal at rev-vdW-DF2's lattice (a = 2.711, c = 4.276 Å), and is 6.4 Å thick, with its lowest 50% of atoms held. In rev-vdW-DF2's tests of this slab with Cl, CO and an adatom, a finer k-mesh than the energies' moved an energy of adsorption by up to 0.01 eV (0.5%), a wider cell (where the site was the same) by 0.01 eV (0.6%), and more held layers by 0.07 eV (3.3%), where the percentages are of those energies' mean size.", "method": "Plane-wave PAW DFT in our DFT code. rev-vdW-DF2 made the structures and vibrations, from starts that learned potentials proposed, and r²SCAN+rVV10, optB88-vdW and RPBE are single points on those structures. optB88-vdW is close kin to rev-vdW-DF2, so their agreement shows little. RPBE has no dispersion, so it binds large fragments too weakly, to the slab and to each other. A star marks what is adsorbed. Energies are electronic, with no zero-point energy unless they say so. PET-MAD ran with D3 dispersion. The slab is Ru100, with its lowest 50 atoms held, in a cell of 1.59 nm² by 27.5 Å, with a dipole correction. Its k-mesh is 2×2 shifted for structures and 3×3 shifted for energies, which are extrapolated from a Gaussian smearing of 0.2 eV. Each energy had a search for lower electronic states. rev-vdW-DF2's also tested for a magnet, and the other methods have spin only where it found one. In a bond or a structure the slab's atoms are marked (s) and the layer's (l), and z is from the slab's highest atom under the layer alone. Atoms count as bonded within 1.22 times the sum of their covalent radii plus 0.1 Å, and hollows of different stacking aren't told apart. Wavenumbers are with the slab held still, so by the reduced mass the stretch of a bond to one of its atoms is too low, by up to about half where that atom is much the lighter. The layer is held still too, so the stretch of a heavy atom's bond to one of its light atoms can be several times too low. The layer's copies are spectators, and whatever the equation names is added to them. Every structure has that same count, which stay whole on the slab but are arranged anew, and its energy is taken against the layer alone, as its own search arranged it, which needn't be the lowest way. What is added can squeeze the spectators into the rest of a small cell, which can cost more than on a wide face at this coverage. Only a metal atom that is added, bare or in a complex, may bond to spectators, and not if one of its ligands is their like. Any other bond to one counts as another species, and so as another step. Whether such a layer would form, or last at a process's temperature, isn't tested here. Each reactant and product is at its lowest found, in a cell of its own with the whole layer. But Ru(EtCp)(dmpd)* was sought by landing the free molecule, so a lower form may lie behind a barrier. A path may pass through such a form, and the values still count from the given one.", "the_layer_alone_in_rev-vdW-DF2": {"copies_by_their_bonds": {"N to 3 Ru": 12}}, "search": "The learned potential PET-MAD began 32 scans, tried tops in 160 further arrangements of the spectators, and refined the lowest. DFT tried 1 of its lowest paths, and a lower one may exist. Moves between sites, of the spectators too, are taken to be faster than the step.", "known_errors": ["Against 15 barriers of small molecules on Ru, Rh, Ir and NiAl, derived from measurements (three are those of functionals that match molecular beams, one of them RPBE), the mean absolute error was 0.41 eV (46% of the mean size) in rev-vdW-DF2, 0.50 (55%) in r²SCAN+rVV10, 0.35 (39%) in optB88-vdW and 0.16 (18%) in RPBE. On average rev-vdW-DF2 put the 7 from the gas 0.56 eV (77%) too low, the 5 splittings on the surface 0.29 eV (31%) too low and the 3 recombinations 0.28 eV (22%) too high. In rev-vdW-DF2, 29 differences between them of over 0.2 eV (0.87 on average) were 58% off, and 86% had the right sign. So rev-vdW-DF2 missed our pass mark (0.2 eV and 25%, with differences under 50% off and 85% right in sign). RPBE met it. Trends between faces are barely tested. No measured case had a halogen, a precursor or a large ligand, or was on Mo or a silicide.", "In all 26 whole reactions that were checked against tabulated enthalpies (of metal halides, carbonyls and RuO₄), all four methods put the way from the gaseous precursor to the film too far uphill, by a mean 1.6 to 1.9 eV a molecule (47% to 57% of the mean size). Their spread doesn't show this error, and how it's shared among the steps is unknown.", "That check is of clean faces. Among spectators only two values were checked, water's binding among O on Ru and CO's barrier to burning among O on Rh (with 0.44 of a layer, against the measured 0.5), and the mean absolute error was 0.18 eV (20% of the mean size) in rev-vdW-DF2, 0.33 (37%) in r²SCAN+rVV10, 0.18 (21%) in optB88-vdW and 0.27 (30%) in RPBE. These are too few for a pass.", "A lower arrangement may exist. A fragment that is no step's reactant has seldom had such a start.", "Of 161 random states and tops on covered faces, a search twice as long from another seed found one lower by over 0.1 eV for 29 (18%), by 1.12 eV at most, and only a higher one for 25. It found one for 1 of the 2 that had none.", "In 14 random cases with no spin in the narrower cells, VASP's r²SCAN+rVV10 gave the saddles' heights over their two ends within 0.008 eV of this program's on average (1.0% of their mean size), and 0.04 eV at worst."], "outcome": "The top is a saddle that was converged on DFT's forces, with a negative curvature along its mode. DFT relaxations from its two sides gave the structures before and after it. Those could stop at 0.05 eV/Å, so either may be a shelf and no true minimum. It's the highest point of a path of several stages, not all of which DFT followed.", "top_above_the_reactants_eV": {"covered": {"rev-vdW-DF2": 1.73, "r²SCAN+rVV10": 1.84, "optB88-vdW": 1.63, "RPBE": 2.59, "range": "0.96 eV, 49% of their mean size (0.21 eV without RPBE)"}, "clean": {"r²SCAN+rVV10": 0.99, "optB88-vdW": 0.98, "RPBE": 1.17}}, "top_above_the_free_molecule_eV": {"covered": {"rev-vdW-DF2": 0.9, "r²SCAN+rVV10": 0.72, "optB88-vdW": 0.56, "RPBE": 3.19, "range": "2.63 eV, 196% of their mean size (0.34 eV without RPBE)", "signs": "agree"}, "clean": {"r²SCAN+rVV10": -0.94, "optB88-vdW": -0.52, "RPBE": 1.8}}, "rise_of_the_top_from_the_clean_face_eV": {"r²SCAN+rVV10": 1.66, "optB88-vdW": 1.08, "RPBE": 1.39, "signs": "agree"}, "rates": {"about": "By transition-state theory, at kT/h over the highest in free energy of the top and the two sides, with no tunnelling, diffusion or count of equivalent paths. Where two fragments meet, a constant is per site, and is to be multiplied by both coverages. The adsorbate's atoms vibrate harmonically on a rigid slab, with imaginary modes and those under 50 cm⁻¹ raised to that, which understates the entropy of what is loosely bound. They leave out the layer's own vibrations and the entropy of its arrangements. The products apart have no energy here, so no rise to them is counted.", "°C": [200, 300, 400], "forward": {"rev-vdW-DF2_zero_point_change_to_the_top_eV": -0.2, "rev-vdW-DF2_prefactor_over_the_top_at_300_°C_per_s": "3.2e+13", "log10_rate_constant_per_s": {"rev-vdW-DF2": [-3.0, 0.0, 2.1], "r²SCAN+rVV10": [-4.1, -0.9, 1.4], "optB88-vdW": [-1.9, 0.9, 2.9], "RPBE": [-12.1, -7.5, -4.3], "range": [10.2, 8.4, 7.2], "range_without_RPBE": [2.2, 1.8, 1.5]}}, "from_the_gas": {"about": "Of an ideal gas that is trapped at every collision, and then either leaves or takes this step, on 15 sites a nm². It assumes a free way to where the path begins, which may be a ready hole in the layer, so the real chance may be orders of magnitude lower.", "collisions_per_site_and_s_at_10_Pa": [4700.0, 4300.0, 4000.0], "log10_chance_per_collision_if_the_way_in_is_free": {"rev-vdW-DF2": [-12.4, -10.8, -9.6], "r²SCAN+rVV10": [-10.5, -9.2, -8.3], "optB88-vdW": [-8.8, -7.8, -7.1], "RPBE": [-36.8, -30.9, -26.8], "range": [28.0, 23.1, 19.7], "range_without_RPBE": [3.6, 3.0, 2.5]}}}, "in_rev-vdW-DF2": {"apart": {"Ru(EtCp)(dmpd)*": "no bond to the slab"}, "along_the_path": {"before": {"eV_against_the_top_on_the_structures_mesh": -0.22, "parting_Ru1–C28_Å": 2.29, "bonded": "Ru to 3 Ru"}, "top": {"eV_against_the_top_on_the_structures_mesh": 0.0, "parting_Ru1–C28_Å": 2.97, "bonded": "Ru to 3 Ru"}, "after": {"eV_against_the_top_on_the_structures_mesh": -1.45, "parting_Ru1–C28_Å": 6.38, "bonded": "Ru to 3 Ru"}}, "at_the_top": {"bonds_to_the_slab_Å": {"Ru1–Ru(s)": [2.43, 2.64, 2.97]}, "own_bonds_Å": {"Ru1–C2": 2.1, "C2–C5": 1.5, "C5–C6": 1.5, "C5–C10": 1.35, "Ru1–C12": 2.22, "C10–C12": 1.48, "Ru1–C13": 2.13, "C12–C13": 1.43, "C12–C16": 1.5, "C20–C24": 1.54, "C24–C27": 1.5, "C27–C28": 1.42, "C28–C30": 1.43, "C30–C32": 1.41, "C27–C34": 1.42, "C32–C34": 1.42}, "bader_charge_e": -0.47, "bader_charges_e": {"Ru1": 0.41, "C2": -0.17, "C5": -0.02, "C6": 0.02, "C10": -0.05, "C12": -0.06, "C13": -0.14, "C16": -0.0, "C20": 0.02, "C24": 0.06, "C27": -0.07, "C28": -0.13, "C30": -0.08, "C32": -0.1, "C34": -0.09}, "work_function_eV": {"the_layer_alone": 3.21, "with_it": 4.02}, "wavenumbers_cm-1": "46i 40 43 47 58 69 71 80 92 113 123 133 140 149 171 188 202 215 233 248 253 284 335 343 375 389 396 444 475 514 569 587 594 611 629 673 692 701 764 766 791 808 814 844 853 864 874 927 950 955 972 977 981 988 990 1011 1034 1041 1045 1075 1133 1187 1200 1224 1228 1263 1280 1298 1306 1311 1321 1352 1353 1366 1391 1392 1415 1424 1430 1431 1434 1440 1451 1463 1632 2744 2868 2881 2885 2893 2900 2908 2917 2922 2946 2968 2988 2993 2999 3000 3002 3085 3089 3105 3123", "to_the_nearest_spectators_Å": ["H8–H(l) 1.99", "H25–H(l) 2.02", "C28–H(l) 2.11"], "structure_Å": "Ru1 0.00 0.00 2.02; C2 1.67 0.28 3.24; H3 1.42 1.08 3.97; H4 2.53 0.66 2.65; C5 2.00 -1.00 3.95; C6 3.29 -1.10 4.72; H7 3.41 -2.08 5.20; H8 4.17 -0.93 4.07; H9 3.33 -0.32 5.50; C10 1.09 -1.99 3.92; H11 1.29 -2.96 4.41; C12 -0.24 -1.80 3.30; C13 -1.04 -0.70 3.74; H14 -0.74 -0.09 4.60; H15 -2.12 -0.72 3.56; C16 -0.94 -3.04 2.81; H17 -1.95 -2.82 2.45; H18 -1.03 -3.78 3.64; H19 -0.36 -3.55 2.01; C20 0.92 5.38 4.44; H21 0.66 5.68 3.41; H22 0.26 5.93 5.13; H23 1.96 5.71 4.65; C24 0.76 3.86 4.63; H25 1.48 3.32 3.99; H26 1.05 3.61 5.67; C27 -0.62 3.36 4.35; C28 -1.02 2.46 3.32; H29 -0.35 2.14 2.50; C30 -2.43 2.30 3.36; H31 -3.01 1.67 2.70; C32 -2.92 3.10 4.42; H33 -3.96 3.17 4.75; C34 -1.81 3.75 5.02; H35 -1.86 4.45 5.86; Ru(s) -0.95 1.18 -0.14; Ru(s) 0.37 -1.14 -0.10; Ru(s) 1.69 1.19 -0.11; H(l) 4.49 -0.33 2.20; H(l) 1.80 4.24 2.22; H(l) -0.97 4.23 2.17"}}, "notes": ["Ru(EtCp)(dmpd)* is bound differently on the clean face (C to 1 Ru (×2)), so the two faces' values are of unlike states.", "On the clean face, the saddle's mode hardly changes the reacting Ru–C distance, so it's mainly another motion, such as a turn, a slide or an approach to the slab.", "The two faces' tops are bound in unlike ways, so their difference includes a change of path.", "In RPBE the reactant lies above the free molecule at this structure, so barriers and rates from that state mean little there."], "run_times": ["a search for a fragment's layers with the learned potential PET-MAD (162 atoms): 2,599 s on 16 vCPUs (AMD EPYC).", "anneals by molecular dynamics, and relaxations with a learned potential, and not DFT (124 atoms): 93 s on one shared H100.", "relaxations with a learned potential, and not DFT (124 atoms): 1 s on one shared H100.", "rev-vdW-DF2 relaxation of a slab in our DFT code, 4 runs (124 atoms): 105 to 121 s each on 16 vCPUs (AMD EPYC).", "rev-vdW-DF2 single point on a slab in our DFT code, with a search for lower electronic states, 3 runs (124 atoms): 66 to 900 s each on 16 vCPUs (AMD EPYC).", "a search for a fragment's poses with the learned potential PET-MAD (135 atoms): 786 s on 16 vCPUs (AMD EPYC).", "a search for a step's saddles with the learned potential PET-MAD, 2 runs (135 to 159 atoms): 3,737 to 6,669 s each on 16 vCPUs (AMD EPYC, Intel Xeon).", "a search for a fragment's poses among spectators with the learned potential PET-MAD (159 atoms): 712 s on 16 vCPUs (AMD EPYC).", "rev-vdW-DF2 search for a saddle and its ends in our DFT code, with the learned potential PET-MAD choosing the steps (159 atoms): 23,860 s on 16 vCPUs (Intel Xeon).", "r²SCAN+rVV10 single point on a slab in our DFT code, with a search for lower electronic states, 2 runs (124 to 159 atoms): 358 to 1,713 s each on 16 vCPUs (AMD EPYC, Intel Xeon).", "optB88-vdW single point on a slab in our DFT code, with a search for lower electronic states, 2 runs (124 to 159 atoms): 111 to 225 s each on 16 vCPUs (AMD EPYC).", "RPBE single point on a slab in our DFT code, with a search for lower electronic states, 2 runs (124 to 159 atoms): 78 to 149 s each on 16 vCPUs (AMD EPYC, Intel Xeon).", "a run of our DFT code that needed more memory (159 atoms): 637 s on 16 vCPUs (AMD EPYC).", "rev-vdW-DF2 single point on a slab in our DFT code, with a search for lower electronic states (159 atoms): 718 s on 32 vCPUs (AMD EPYC).", "rev-vdW-DF2 force constants of an adsorbate by finite differences in our DFT code, 6 runs (159 atoms): 1,325 to 2,251 s each on 16 vCPUs (AMD EPYC)."]}